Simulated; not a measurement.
{"formula": "Ba4Zn3F14", "space_group": "P-62m", "property": "spin–orbit splittings at the band edges", "method": {"name": "r²SCAN with spin–orbit coupling", "program": "dft", "known_error": "In our tests on 11 semiconductors with no atom heavier than tellurium, r²SCAN's split-off energies were typically 5% under the measured ones (in Carrier and Wei, arXiv:cond-mat/0403409), while its gaps are usually too narrow, and its spin splittings have had only one test against measurement (Sakano et al., arXiv:1205.3005)."}, "notes": ["The bands, and so the gap, were made self-consistent with spin–orbit coupling, with no atom moved.", "The remaining notes are on the crystal's structure and ground state.", "The gap of a halide in r²SCAN is typically 25 to 35% too narrow, by our tests."], "values": {"r²SCAN_gap_without_the_coupling_eV": 5.71, "r²SCAN_gap_with_the_coupling_eV": 5.7, "valence_top_at": "A", "conduction_bottom_at": "Γ", "valence_spin_splitting_meV": 0, "valence_spin_splitting_coefficient_α_eV_Å": "under 0.05", "conduction_spin_splitting_meV": 0, "conduction_spin_splitting_coefficient_α_eV_Å": "under 0.05"}, "structure": {"cell": {"a": 7.09, "c": 7.428}, "sites": [["Ba", "2c", "1/3", "2/3", 0], ["Ba", "2e", 0, 0, 0.2431], ["Zn", "3g", 0.4729, 0, 0.5], ["F", "2d", "1/3", "2/3", 0.5], ["F", "3f", 0.73, 0, 0], ["F", "3g", 0.7503, 0, 0.5], ["F", "6i", 0.3947, 0, 0.2477]], "relaxed_in": "r²SCAN", "starting_structure": "a guess, made by putting other elements into another crystal's structure, and relaxing or resizing it with learned potentials"}, "ground_state": {"method": "r²SCAN", "program": "dft", "energy_above_hull_meV_per_atom": 16, "magnetic_order": "none"}, "notes_on_the_results": {"notes": ["Without the coupling, neither edge is a threefold level that lies clear of the other bands, so no split-off energy is given.", "Spins at the valence edge: the band's two branches lie within 1 meV of each other. Near A they have no splitting that is linear in k, or one with a coefficient under 0.05 eV Å.", "Spins at the conduction edge: the band's two branches lie within 1 meV of each other. Near Γ they have no splitting that is linear in k, or one with a coefficient under 0.05 eV Å."]}, "run_times": {"this_property": ["r²SCAN+SOC single point with band energies (21 atoms, 48 k-points, with a search for the band edges over many further k-points): 58 s on 16 vCPUs (AMD EPYC)."]}}